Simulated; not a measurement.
{"material": "amorphous SiO₂/largely crystalline HfO₂ with an oxide layer of U", "family": "dipole layers between amorphous silica and largely crystalline hafnia", "design": {"dopant": "U", "codopant": null, "share": 50}, "added_cations_1e14_per_cm2": {"U": 7.26}, "method": "Learned potentials made this structure. NEP89 quenched the two films, and PET-MAD relaxed them, and then, with every mass set to 25 u, melted the middle of the stack at 5000 K, held it at 3200 K for 4.5 ps, cooled it to 1400 K in 9 ps and then to 100 K, and relaxed it. r²SCAN at 500 eV (PAW, Γ point, dipole correction) then relaxed it for up to 12 steps, towards 0.12 eV/Å. Atoms tagged 0 stayed where the potentials put them, and those tagged 2 moved as one body. The undoped stacks' and crystalline oxides' values were calculated beforehand in the DFT code, with the same PAW files. A threshold shift is the vacuum step of a blank, which is the same stack with a layer of HfO₂, less this stack's.", "check_against_measurements": "This method missed its check: for six elements, differences between mean shifts were 0.32 V off, where 0.25 was allowed and predicting no change gives 0.44. That supports a large change's direction, and not its size. The other quantities are unchecked. No measured shift was compared for U.", "limits": "There is no silicon channel, gate metal or fixed charge, and the layer was put at the interface by hand. The potentials have no explicit long-range electrostatics. PET-MAD's energies favour large dipoles more than r²SCAN's do, so it probably exaggerates differences between layers. The slab's free faces can set its gap. The melt's height is fixed by an assumed volume for each oxide, which the added thickness mostly repeats.", "note": "This is one small glass. Its step scatters from glass to glass by 0.6 to 1.2 V, depending on the layer, so only the mean of many is a prediction. A state's shares are as the DFT code divides it among the atoms, and another division would give other shares.", "zero_of_the_shifts": "The blank only adds HfO₂ to HfO₂, which should shift nothing, yet its vacuum step lies 0.26 ± 0.05 V from that of the stack with no layer, for an unknown cause. So the zero of these shifts is unsure by about that much, and those from the blank were mostly more negative than the measured ones.", "threshold_shift_of_all_cells_V": {"mean": -0.264, "standard_error": 0.067, "cells": 119, "mean_from_the_stack_with_no_layer": -0.005}, "r2SCAN": {"vacuum_step_hafnia_less_silica_eV": -1.453, "slab_gap_eV": 1.749, "highest_filled_state_shares": {"O": 0.79, "Si": 0.0, "Hf": 0.02, "U": 0.19}, "lowest_empty_state_shares": {"O": 0.1, "Si": 0.0, "Hf": 0.0, "U": 0.89}, "threshold_shift_V": -0.169, "largest_force_left_eV_per_angstrom": 0.094, "dopants": {"U": {"effective_coordination_number": 3.71, "oxygen_bond_angstrom": 1.943, "share_of_its_oxygens_on_Si": 0.17, "share_of_its_oxygens_on_Hf": 0.37}}, "Si_O_Si_bridges": 45, "oxygens_on_one_Si": 6, "O_O_bonds": 0}, "structure_from_the_learned_potentials": {"cell_angstrom": [10.5, 10.5, 30.0], "elements": "O Si O Si O O O Si Si Si Si O O O O O O O Si O O O O O O O O Si Si O O O Si Si Si Si O O O O O Si O Si Si O O Si O O O Si Si Si O O Si O O O O O O O O O O Si Si O O Si O O O O Hf O Hf O Hf O O O O O O O Hf O O O O Hf O Hf Hf Hf Hf Hf O O O O O O O O Hf Hf O O O O O O O O Hf Hf O O Hf O Hf O O Hf O Hf O Hf O O Hf O Hf O Hf Hf O Hf O O U O O O O U O O O O U O U O O O O O U O O O U O O U O O U O O O", "tags": "11100011011101111000110011011101001011001111000111100000000100000100000112211211111112122112122122112222121111211122211212222222211211212212112211111111111111111111111111111111", "positions_angstrom": [[7.507, 8.796, 17.55], [0.68, 1.984, 13.433], [7.463, 1.642, 12.048], [8.991, 2.382, 6.152], [5.299, 9.043, 7.051], [9.316, 6.219, 5.066], [8.728, 6.806, 15.865], [8.928, 1.842, 11.342], [4.609, 7.704, 7.634], [1.835, 5.536, 10.836], [6.253, 2.544, 11.411], [6.457, 6.119, 17.406], [9.418, 9.768, 7.413], [6.31, 5.946, 13.859], [6.92, 5.576, 9.392], [3.028, 5.278, 11.898], [4.352, 5.132, 9.371], [3.86, 3.095, 7.939], [1.38, 1.75, 6.511], [6.755, 5.609, 5.058], [6.485, 2.459, 9.78], [4.92, 7.603, 9.225], [10.026, 8.776, 5.065], [5.055, 3.831, 5.8], [6.404, 4.025, 12.01], [2.796, 0.886, 19.265], [8.08, 2.36, 7.506], [5.482, 6.185, 9.831], [9.477, 4.982, 11.174], [1.85, 7.067, 10.256], [10.437, 7.407, 7.264], [9.139, 3.427, 11.13], [5.292, 5.45, 5.732], [2.692, 6.386, 6.083], [2.508, 0.621, 9.134], [8.342, 5.941, 8.692], [5.703, 6.403, 11.437], [9.535, 5.488, 9.631], [0.071, 2.704, 6.424], [8.96, 0.892, 5.447], [1.958, 4.458, 9.602], [3.247, 1.592, 11.902], [0.469, 5.271, 11.684], [1.165, 8.544, 10.455], [9.948, 10.167, 5.915], [8.339, 5.241, 7.251], [8.464, 3.611, 5.233], [7.504, 1.568, 8.829], [8.751, 1.177, 9.842], [1.862, 9.723, 9.589], [4.776, 2.084, 11.878], [4.161, 2.634, 6.417], [5.199, 0.071, 7.566], [8.218, 5.172, 5.632], [0.951, 0.298, 5.913], [2.693, 2.35, 5.745], [10.4, 7.28, 5.633], [2.547, 5.174, 7.176], [3.906, 0.121, 8.544], [10.205, 8.519, 9.742], [8.208, 7.57, 8.532], [5.4, 6.366, 7.099], [3.919, 6.022, 5.049], [6.625, 0.3, 8.274], [1.715, 1.569, 8.074], [2.699, 1.58, 10.399], [4.995, 1.237, 6.44], [9.597, 8.398, 8.263], [3.162, 4.442, 8.504], [3.12, 7.67, 6.977], [1.366, 6.71, 5.231], [6.774, 5.555, 12.376], [3.633, 10.09, 15.272], [1.92, 9.605, 24.947], [1.92, 6.107, 24.951], [0.401, 4.399, 19.376], [4.087, 4.28, 20.816], [1.918, 2.604, 24.948], [6.692, 9.678, 19.188], [2.937, 6.028, 20.789], [4.131, 0.869, 20.842], [2.763, 8.068, 19.336], [5.66, 3.553, 16.894], [0.235, 6.162, 21.193], [6.437, 8.617, 14.793], [4.325, 4.357, 22.938], [1.722, 10.145, 17.448], [9.574, 4.362, 22.936], [3.07, 7.855, 24.523], [1.375, 8.364, 14.951], [0.153, 0.795, 19.341], [9.578, 7.854, 22.938], [7.901, 0.949, 19.185], [3.067, 0.855, 24.52], [6.845, 0.857, 23.134], [9.421, 7.792, 17.438], [0.484, 9.605, 23.418], [5.735, 6.106, 23.422], [4.218, 7.916, 20.817], [9.391, 7.723, 20.806], [9.571, 0.861, 22.935], [1.6, 4.357, 23.133], [9.611, 9.609, 24.886], [9.609, 2.609, 24.887], [0.212, 8.15, 19.195], [9.612, 6.106, 24.893], [8.192, 9.423, 20.603], [2.93, 2.588, 21.124], [1.538, 9.692, 19.69], [9.399, 4.377, 20.82], [6.849, 4.358, 23.132], [2.251, 4.503, 16.444], [9.87, 9.485, 16.51], [5.803, 7.805, 19.548], [4.321, 0.856, 22.937], [7.172, 6.106, 24.95], [4.362, 9.608, 24.895], [5.506, 2.557, 21.251], [6.839, 2.632, 19.656], [8.316, 0.857, 24.519], [4.86, 9.287, 17.628], [4.362, 6.104, 24.891], [8.321, 7.856, 24.522], [1.604, 7.856, 23.132], [3.067, 4.354, 24.522], [7.168, 2.608, 24.949], [6.852, 7.855, 23.133], [5.731, 2.608, 23.421], [7.17, 9.605, 24.948], [9.249, 0.773, 20.799], [0.199, 2.596, 21.234], [5.732, 9.605, 23.422], [8.01, 4.257, 19.304], [8.135, 6.034, 21.248], [0.482, 2.607, 23.418], [5.403, 6.053, 21.303], [8.319, 4.357, 24.521], [1.596, 0.856, 23.131], [1.459, 2.586, 19.578], [0.484, 6.108, 23.422], [5.387, 0.947, 19.084], [6.794, 5.974, 19.665], [4.326, 7.862, 22.94], [4.358, 2.606, 24.89], [3.931, 0.316, 17.172], [8.199, 2.559, 21.136], [8.511, 7.002, 19.073], [3.42, 6.142, 18.014], [1.285, 5.77, 14.378], [6.519, 7.298, 15.962], [0.955, 0.735, 14.458], [5.482, 9.708, 21.174], [9.405, 4.248, 16.563], [0.188, 9.608, 21.306], [2.234, 9.432, 13.802], [4.442, 6.405, 15.644], [4.038, 4.341, 16.918], [0.566, 6.406, 17.342], [4.043, 4.15, 14.435], [3.272, 0.067, 12.523], [10.179, 1.371, 12.251], [2.904, 3.986, 19.053], [1.735, 6.133, 19.071], [3.474, 2.02, 16.656], [0.076, 3.241, 14.223], [2.137, 2.388, 12.771], [3.861, 5.853, 13.728], [1.121, 8.881, 12.028], [5.486, 4.318, 19.363], [0.094, 0.792, 16.822], [8.367, 5.768, 12.076], [9.004, 1.558, 16.395], [0.057, 5.028, 15.496], [3.602, 7.653, 13.248], [2.964, 9.678, 21.164], [0.994, 2.408, 17.513]]}, "structure_after_r2SCAN": {"cell_angstrom": [10.5, 10.5, 30.0], "elements": "O Si O Si O O O Si Si Si Si O O O O O O O Si O O O O O O O O Si Si O O O Si Si Si Si O O O O O Si O Si Si O O Si O O O Si Si Si O O Si O O O O O O O O O O Si Si O O Si O O O O Hf O Hf O Hf O O O O O O O Hf O O O O Hf O Hf Hf Hf Hf Hf O O O O O O O O Hf Hf O O O O O O O O Hf Hf O O Hf O Hf O O Hf O Hf O Hf O O Hf O Hf O Hf Hf O Hf O O U O O O O U O O O O U O U O O O O O U O O O U O O U O O U O O O", "tags": "11100011011101111000110011011101001011001111000111100000000100000100000112211211111112122112122122112222121111211122211212222222211211212212112211111111111111111111111111111111", "positions_angstrom": [[7.545, 8.226, 17.612], [0.717, 1.816, 13.336], [7.538, 1.612, 12.03], [8.991, 2.382, 6.152], [5.299, 9.043, 7.051], [9.316, 6.219, 5.066], [8.802, 6.402, 15.857], [8.986, 1.789, 11.287], [4.609, 7.704, 7.634], [1.831, 5.525, 10.811], [6.292, 2.469, 11.405], [6.583, 5.639, 17.429], [9.418, 9.768, 7.413], [6.298, 5.786, 13.864], [6.918, 5.571, 9.384], [3.026, 5.235, 11.867], [4.343, 5.135, 9.373], [3.86, 3.095, 7.939], [1.38, 1.75, 6.511], [6.755, 5.609, 5.058], [6.513, 2.43, 9.777], [4.924, 7.598, 9.226], [10.026, 8.776, 5.065], [5.055, 3.831, 5.8], [6.37, 3.962, 11.974], [2.995, 0.232, 19.314], [8.08, 2.36, 7.506], [5.484, 6.178, 9.829], [9.49, 4.944, 11.156], [1.877, 7.052, 10.221], [10.437, 7.407, 7.264], [9.218, 3.376, 11.106], [5.292, 5.45, 5.732], [2.692, 6.386, 6.083], [2.511, 0.621, 9.128], [8.342, 5.941, 8.692], [5.705, 6.363, 11.441], [9.535, 5.466, 9.62], [0.071, 2.704, 6.424], [8.96, 0.892, 5.447], [1.943, 4.444, 9.586], [3.316, 1.467, 11.878], [0.468, 5.298, 11.676], [1.172, 8.517, 10.42], [9.948, 10.167, 5.915], [8.339, 5.241, 7.251], [8.464, 3.611, 5.233], [7.518, 1.552, 8.812], [8.776, 1.14, 9.791], [1.86, 9.731, 9.605], [4.849, 1.938, 11.89], [4.161, 2.634, 6.417], [5.199, 0.071, 7.566], [8.218, 5.172, 5.632], [0.951, 0.298, 5.913], [2.693, 2.35, 5.745], [10.4, 7.28, 5.633], [2.547, 5.174, 7.176], [3.906, 0.121, 8.544], [10.21, 8.504, 9.733], [8.208, 7.57, 8.532], [5.4, 6.366, 7.099], [3.919, 6.022, 5.049], [6.625, 0.3, 8.274], [1.715, 1.569, 8.074], [2.752, 1.578, 10.385], [4.995, 1.237, 6.44], [9.597, 8.398, 8.263], [3.162, 4.442, 8.504], [3.12, 7.67, 6.977], [1.366, 6.71, 5.231], [6.761, 5.478, 12.355], [3.634, 9.843, 15.229], [2.146, 8.927, 24.973], [2.147, 5.429, 24.978], [0.528, 3.735, 19.391], [4.298, 3.642, 20.82], [2.144, 1.927, 24.974], [6.894, 9.008, 19.366], [3.173, 5.385, 20.846], [4.343, 0.2, 20.876], [2.906, 7.365, 19.406], [5.664, 3.361, 16.55], [0.469, 5.512, 21.176], [6.417, 8.305, 14.994], [4.551, 3.679, 22.964], [1.976, 9.477, 17.487], [9.801, 3.685, 22.963], [3.297, 7.178, 24.549], [1.283, 8.369, 14.876], [0.352, 0.142, 19.329], [9.804, 7.177, 22.964], [8.089, 0.278, 19.292], [3.293, 0.178, 24.546], [7.072, 0.18, 23.16], [9.521, 7.232, 17.51], [0.711, 8.927, 23.444], [5.962, 5.429, 23.448], [4.36, 7.216, 20.863], [9.575, 7.075, 20.858], [9.798, 0.184, 22.961], [1.826, 3.679, 23.159], [9.837, 8.931, 24.912], [9.835, 1.932, 24.914], [0.378, 7.484, 19.241], [9.839, 5.429, 24.92], [8.41, 8.777, 20.72], [3.166, 1.946, 21.124], [1.737, 9.027, 19.699], [9.572, 3.708, 20.851], [7.076, 3.68, 23.158], [2.14, 3.771, 16.268], [9.896, 9.014, 16.801], [5.901, 7.151, 19.574], [4.547, 0.179, 22.964], [7.398, 5.429, 24.977], [4.588, 8.93, 24.922], [5.73, 1.865, 21.268], [7.052, 1.978, 19.701], [8.543, 0.18, 24.546], [4.816, 8.497, 17.467], [4.588, 5.426, 24.917], [8.547, 7.178, 24.548], [1.831, 7.178, 23.158], [3.294, 3.677, 24.548], [7.395, 1.931, 24.975], [7.078, 7.178, 23.16], [5.958, 1.93, 23.448], [7.397, 8.928, 24.974], [9.491, 0.139, 20.83], [0.42, 1.912, 21.254], [5.959, 8.928, 23.449], [8.199, 3.612, 19.324], [8.351, 5.371, 21.252], [0.708, 1.929, 23.445], [5.644, 5.361, 21.319], [8.545, 3.68, 24.547], [1.822, 0.178, 23.157], [1.69, 1.949, 19.603], [0.71, 5.43, 23.448], [5.579, 0.18, 19.084], [6.958, 5.318, 19.658], [4.553, 7.184, 22.967], [4.585, 1.928, 24.916], [4.082, -0.336, 17.21], [8.42, 1.931, 21.173], [8.601, 6.47, 19.13], [3.204, 5.55, 17.818], [1.473, 5.611, 14.46], [6.551, 6.9, 16.061], [0.97, 0.58, 14.384], [5.708, 9.048, 21.233], [9.505, 3.799, 16.374], [0.414, 8.959, 21.327], [2.262, 9.308, 13.701], [4.402, 5.969, 15.664], [3.945, 3.782, 16.631], [0.572, 5.82, 17.346], [3.965, 3.885, 14.294], [3.337, -0.093, 12.407], [10.252, 1.234, 12.123], [3.027, 3.468, 19.095], [1.816, 5.482, 19.148], [3.797, 1.475, 16.857], [0.071, 3.117, 13.999], [2.209, 2.222, 12.776], [3.834, 5.681, 13.723], [1.09, 8.795, 12.006], [5.688, 3.626, 19.356], [0.333, 0.239, 16.816], [8.352, 5.69, 12.055], [9.274, 1.101, 16.516], [0.128, 4.743, 15.412], [3.6, 7.529, 13.358], [3.183, 9.008, 21.171], [1.264, 1.785, 17.59]]}, "run_times": ["melt and quench of 2 cells with the learned potential PET-MAD, 64 runs (176 atoms): 2,322 to 5,152 s each on 4 vCPUs (AMD EPYC, Intel Xeon).", "r²SCAN relaxation, 127 runs (176 atoms): 468 to 9,899 s each on 16 vCPUs (AMD EPYC, Intel Xeon).", "HSE06 single point, 4 runs (176 atoms): 691 to 1,403 s each on 16 vCPUs (AMD EPYC, Intel Xeon)."]}